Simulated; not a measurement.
{"formula": "C3H5ClCu2N4S", "space_group": "C2/c", "property": "electric field gradients and quadrupole couplings", "method": {"name": "r²SCAN+rVV10", "program": "dft", "known_error": "In our tests on 74 crystals, 83 quadrupole couplings of various elements lay typically 10% from the measured ones, and within 25% four times in five, though small ones can be far off."}, "notes": ["The gradients are for atoms at rest. Vzz is the tensor's principal value of largest size. A coupling is the size of eQVzz/h, for the isotope's tabulated quadrupole moment Q (Stone, IAEA, INDC(NDS)-0833, 2021). A site's number counts its element's sites in the structure's order.", "Our tests had no ²H, and no ¹⁴N in a molecule. Where water or a CH₃, NH₃ or NH₄ group turns, a measured coupling is an average, and can be far smaller.", "The remaining notes are on the crystal's structure and ground state.", "r²SCAN+rVV10 puts Cu's and Ag's filled d levels too high, so such a compound's gap is typically 0.6 to 1.1 eV too narrow, and can close."], "caution": "Some of these results are doubtful; see the notes after them.", "structure": {"cell": {"a": 11.036, "b": 8.22, "c": 17.183, "beta": 103.38}, "sites": [["Cu", "8f", 0.1373, 0.1174, 0.0045], ["Cu", "8f", 0.1432, 0.2356, 0.8131], ["C", "8f", 0.0857, 0.4178, 0.3812], ["C", "8f", 0.0869, 0.2345, 0.3844], ["C", "8f", 0.1907, 0.0673, 0.6599], ["N", "8f", 0.0121, 0.1712, 0.6539], ["N", "8f", 0.0146, 0.1198, 0.582], ["N", "8f", 0.1258, 0.0502, 0.584], ["N", "8f", 0.1222, 0.1416, 0.7042], ["H", "8f", -0.0087, 0.4665, 0.3654], ["H", "8f", 0.0328, 0.1819, 0.3287], ["H", "8f", 0.0452, 0.1958, 0.4331], ["H", "8f", 0.1342, 0.4737, 0.4374], ["H", "8f", 0.1813, 0.1852, 0.3962], ["S", "8f", 0.1562, 0.4954, 0.3022], ["Cl", "8f", 0.2096, 0.3589, 0.0761]], "relaxed_in": "r²SCAN+rVV10", "starting_structure": "a measured one from the Crystallography Open Database"}, "values": {"sites": {"Cu1": {"Vzz_1e21_V_per_m2": 6.47, "asymmetry": 0.56, "Vzz_axis": "at 88° to its shortest bond (to N)", "isotope": "63Cu", "quadrupole_coupling_size_MHz": 34.4, "highest_NQR_line_MHz": 18.1}, "Cu2": {"Vzz_1e21_V_per_m2": -4.49, "asymmetry": 0.62, "Vzz_axis": "towards a neighbouring N", "isotope": "63Cu", "quadrupole_coupling_size_MHz": 23.9, "highest_NQR_line_MHz": 12.7}, "C1": {"Vzz_1e21_V_per_m2": 3.52, "asymmetry": 0.18}, "C2": {"Vzz_1e21_V_per_m2": 0.91, "asymmetry": 0.2}, "C3": {"Vzz_1e21_V_per_m2": 0.37, "asymmetry": 0.65}, "N1": {"Vzz_1e21_V_per_m2": 6.72, "asymmetry": 0.8, "isotope": "14N", "quadrupole_coupling_size_MHz": 3.32, "highest_NQR_line_MHz": 3.16}, "N2": {"Vzz_1e21_V_per_m2": 6.68, "asymmetry": 0.77, "isotope": "14N", "quadrupole_coupling_size_MHz": 3.3, "highest_NQR_line_MHz": 3.12}, "N3": {"Vzz_1e21_V_per_m2": 6.36, "asymmetry": 0.92, "isotope": "14N", "quadrupole_coupling_size_MHz": 3.14, "highest_NQR_line_MHz": 3.08}, "N4": {"Vzz_1e21_V_per_m2": 5.99, "asymmetry": 0.99, "isotope": "14N", "quadrupole_coupling_size_MHz": 2.96, "highest_NQR_line_MHz": 2.96}, "H1": {"Vzz_1e21_V_per_m2": 2.71, "asymmetry": 0.04, "isotope": "2H", "quadrupole_coupling_size_MHz": 0.187, "highest_NQR_line_MHz": 0.143}, "H2": {"Vzz_1e21_V_per_m2": 2.8, "asymmetry": 0.04, "isotope": "2H", "quadrupole_coupling_size_MHz": 0.193, "highest_NQR_line_MHz": 0.147}, "H3": {"Vzz_1e21_V_per_m2": 2.79, "asymmetry": 0.03, "isotope": "2H", "quadrupole_coupling_size_MHz": 0.193, "highest_NQR_line_MHz": 0.146}, "H4": {"Vzz_1e21_V_per_m2": 2.68, "asymmetry": 0.04, "isotope": "2H", "quadrupole_coupling_size_MHz": 0.185, "highest_NQR_line_MHz": 0.141}, "H5": {"Vzz_1e21_V_per_m2": 2.76, "asymmetry": 0.03, "isotope": "2H", "quadrupole_coupling_size_MHz": 0.191, "highest_NQR_line_MHz": 0.145}, "S": {"Vzz_1e21_V_per_m2": -22.2, "asymmetry": 0.77, "isotope": "33S", "quadrupole_coupling_size_MHz": 37.3, "highest_NQR_line_MHz": 20.4}, "Cl": {"Vzz_1e21_V_per_m2": 3.08, "asymmetry": 0.88, "isotope": "35Cl", "quadrupole_coupling_size_MHz": 6.08, "highest_NQR_line_MHz": 3.41}}}, "ground_state": {"method": "r²SCAN+rVV10", "program": "dft", "energy_above_hull_meV_per_atom": 300, "magnetic_order": "none"}, "notes_on_the_results": {"notes": ["By Löwdin's projections, Cu1's d orbitals hold 9.78 electrons, and dxy + dx²−y² − (dxz + dyz)/2 − dz² is −0.02, with z along the axis of Vzz; Cu2's d orbitals hold 9.77 electrons, and dxy + dx²−y² − (dxz + dyz)/2 − dz² is −0.03, with z along the axis of Vzz. These counts move charge from anions to cations, so they compare only between sites with like neighbours, and to about 0.03 electron. A positive imbalance makes Vzz more positive, but uneven p orbitals, which aren't counted, often outweigh it.", "Where the asymmetry is near 1, Vzz's sign and axis say little."]}, "run_times": {"this_property": ["r²SCAN+rVV10 single point with electric field gradients (64 atoms, 64 k-points): 41 s on 16 vCPUs (AMD EPYC).", "r²SCAN+rVV10 single point (64 atoms, 64 k-points): 65 s on 16 vCPUs (AMD EPYC).", "Together these used 28 vCPU-minutes."]}}